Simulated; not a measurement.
{"film": "amorphous InGaZnO₄", "defect": "one added H", "method": "Plane-wave PAW DFT in VASP 6.6.1, with the potentials In_d, Ga_d_GW, Zn, O and H, at 450 eV, in a periodic amorphous cell of about 72 metal atoms, made self-consistent at the one k-point (¼, ¼, ¼). Each run begins with a rough one in PBEsol, which in a charged cell gives a BRMIX warning, as it starts from neutral atoms. Every run is a single point at a structure that r²SCAN relaxed in our DFT code, in a cell that a learned potential had quenched. A defect's structure is a minimum from a search about one site. It needn't be the lowest there, nor its charge the stable one. The cell has one defect for about 100 O, and a uniform background cancels any charge. Its O are matched to the perfect film's by the least movement, which also names any vacant site, and a distance from the defect is from the nearest of that site and its H. r²SCAN and LAK are meta-GGAs, and HSE06 is a screened hybrid. A quadrupole coupling, as NMR sees it, is C_Q = eQV_zz/h, where V_zz is the largest principal value in size of the electric field gradient at the nucleus, with the atoms at rest and no spin. η is that tensor's asymmetry, from 0 to 1, and near 1 the sign of C_Q means little. Q is 2.85783 for ²H, −25.58 for ¹⁷O, 772 for ¹¹⁵In, 107 for ⁷¹Ga and 122 for ⁶⁷Zn, in mb (Pyykkö, Mol. Phys. 116, 1328, 2018), the last good to 8%. The cores are frozen, so their polarisation is left out. The atoms described are any H, any hydroxyl's O, the nearest metal to any H on metal and, where electrons are trapped, the nearby metal or pair of metals whose spheres gain most s electrons in r²SCAN. Beside an H, those must also match the metals that hold the electrons in our DFT code. If that leaves no O or no metal, the most changed one is added, which is that within 4 Å whose 1s level the defect moves most, up or down. In, Ga and Zn count as bonded to O within 2.65, 2.35 and 2.5 Å, and to H within 2.45, 2.2 and 2.25, and H to O within 1.3.", "film's_making": "The film is modelled by 8 cubic, periodic and stoichiometric cells of 168 atoms, with no surface and no hydrogen of their own. A learned potential cooled each from a melt, at 10 K/ps from 1,900 to 700 K, at no pressure. r²SCAN relaxed the cells to zero pressure, though a cube keeps a shear stress of about 1 GPa, and aged them: it put a vacancy (neutral, and +2) or a proton at each O, or a hydride beside each metal atom, relaxed, undid that and relaxed again, and kept any form that was over 0.04 eV lower with no O–O or metal–metal bond. A wider search can still find lower ones. A sputtered or ALD film isn't made so, and its structure may differ.", "known_errors": "Against PySCF's r²SCAN with all electrons in 11 small molecules, the gradients at In, Ga and Zn were on average 10 to 12% too small with the usual potentials, and 2 to 4% with semicore ones, which free the next s and p shells. With either they were about 4% too small at O, and 3% too large at H. In four cells of amorphous InGaZnO₄, semicore potentials raised In's by 10%, Ga's by 9% and Zn's by 4%. No value here is corrected for that. In five defects' cells with the usual potentials, a cutoff of 600 eV or four k-points moved an element's in r²SCAN by under 1% on average. No larger cell was tried, and no second code has repeated a film.", "lab_check": "Against seven measured couplings of Zn, Ga and O in crystalline oxides and hydroxides, r²SCAN's median miss was 20%, which misses our bar of 15%, LAK's 20% and HSE06's 18%. r²SCAN's were 20 to 26% too small at three Ga, 43% at the one Zn, and up to 17% too large at three O. With semicore potentials, which we tried afterwards, its median miss was 18%. We found none at In or H, or in a film.", "series": "Quadrupole couplings: added H atoms in amorphous InGaZnO₄", "cell": {"name": "cell 4, site 122", "atoms_with_no_defect": "In24 Ga24 Zn24 O96", "side_Å": 12.96, "film's_density_g/cm³": 5.84}, "charge": "−1", "hydrogen_is": "a hydroxyl", "atoms_within_4_Å_of_the_defect_or_described_below,_by_their_numbers_in_this_cell,_xyz_in_Å": "H 168: 0.00 0.00 0.00; O 100: 0.18 0.82 0.50; O 90: 0.16 -1.27 -1.27; Zn 61: -0.13 0.57 -2.02; O 84: -1.94 0.81 -1.10; Ga 36: 1.23 -2.08 0.03; In 15: 0.41 0.15 2.50; Zn 53: -2.45 -0.76 0.08; Zn 54: -1.18 2.37 0.13; O 82: -1.74 -0.59 2.00; O 141: 0.61 -1.99 1.76; O 113: 2.61 -0.86 -0.09; In 0: 1.94 2.16 0.11; O 133: 1.33 1.83 -1.91; O 161: 2.46 1.01 1.98; O 122: 0.49 3.13 1.36; Zn 71: -0.13 -2.70 -2.46; Zn 62: -1.18 -2.45 2.53; O 149: -2.68 2.44 1.58; O 134: -1.16 0.91 -3.70; In 14: -3.15 -3.27 -0.54", "about_this_form": ["Its H is bonded as at charge +1, and metals nearby trap the two further electrons. Except in Ga-rich films with no In, such forms nearly always lie over their site's form at +1 in HSE06, even with the Fermi level at the conduction edge.", "The film doesn't go back once this defect is undone, so its changes include a lasting rearrangement."], "nuclei": [{"nucleus": "²H of atom 168", "is": "a hydroxyl's H", "neighbours_(and_how_many_O_each_metal_has)": "nearest O at 0.975 and 1.80 Å; its O has Zn at 2.10 Å (5 O), In at 2.12 Å (6 O), In at 2.25 Å (6 O)", "C_Q_MHz": {"r²SCAN": 0.247, "LAK": 0.246, "HSE06": 0.249}, "η": {"r²SCAN": 0.11, "LAK": 0.11, "HSE06": 0.11}}, {"nucleus": "¹⁷O of atom 100", "is": "a hydroxyl's O", "neighbours_(and_how_many_O_each_metal_has)": "Zn at 2.10 Å (5 O), In at 2.12 Å (6 O), In at 2.25 Å (6 O); H at 0.975 Å", "from_the_defect_Å": 0.98, "in_the_perfect_film": "Zn at 2.02 Å (4 O), Zn at 2.04 Å (4 O), In at 2.06 Å (5 O), In at 2.16 Å (6 O)", "moved_from_there_Å": 2.7, "in_the_perfect_film_in_r²SCAN": {"C_Q_MHz": 1.7, "η": 0.92}, "C_Q_MHz": {"r²SCAN": -5.52, "LAK": -5.84, "HSE06": -5.51}, "η": {"r²SCAN": 0.67, "LAK": 0.58, "HSE06": 0.7}}, {"nucleus": "¹¹⁵In of atom 14", "is": "a metal with a share of the trapped electrons", "neighbours": "O at 2.06, 2.33, 2.33 and 2.45 Å; nearest metal Zn at 2.68 Å", "from_the_defect_Å": 4.58, "in_the_perfect_film": "O at 2.01, 2.03, 2.17, 2.18 and 2.48 Å; nearest metal Ga at 3.03 Å", "moved_from_there_Å": 0.38, "s_electrons_gained_in_r²SCAN": 0.16, "in_the_perfect_film_in_r²SCAN": {"C_Q_MHz": 252, "η": 0.31}, "C_Q_MHz": {"r²SCAN": -359, "LAK": -365, "HSE06": -384}, "η": {"r²SCAN": 0.43, "LAK": 0.42, "HSE06": 0.41}}], "other_atoms_within_4_Å": {"columns": "the atom (and its neighbours), its distance from the defect in Å, C_Q in MHz in the perfect film in r²SCAN, the same here in r²SCAN, LAK and HSE06, and η here in r²SCAN", "rows": ["O 90 (GaZn2) 1.80 5.15 5.06 4.75 5.23 0.53", "Zn 61 (4 O) 2.10 23.4 20.9 21.4 21.1 0.45", "O 84 (GaZn3) 2.37 -1.62 -1.40 -1.38 -1.45 0.93", "Ga 36 (4 O) 2.42 -14.7 12.0 12.0 12.4 0.44", "In 15 (6 O) 2.54 -261 -260 -259 -272 0.37", "Zn 53 (3 O, was 4 O) 2.57 -30.4 -14.3 -14.9 -15.1 0.98", "Zn 54 (5 O, was 4 O) 2.65 -22.9 -15.4 -15.6 -16.0 0.60", "O 82 (In2Zn2, was InZn2) 2.72 5.44 2.73 2.49 2.84 0.50", "O 141 (In2GaZn) 2.73 -2.86 -2.98 -2.84 -3.07 0.34", "O 113 (Ga3) 2.75 3.57 4.44 4.16 4.58 0.27", "In 0 (6 O, was 5 O) 2.91 387 193 192 203 0.73", "O 133 (InGaZn) 2.96 5.63 6.01 5.63 6.18 0.34", "O 161 (In3Ga) 3.31 1.76 1.44 1.42 1.46 0.29", "O 122 (InGaZn2, was In2Zn) 3.45 3.35 -1.24 -1.21 -1.34 0.37", "Zn 71 (4 O) 3.66 -21.6 -17.5 -17.7 -18.1 0.94", "Zn 62 (4 O) 3.71 -17.6 33.0 33.7 33.1 0.35", "O 149 (In2Zn2) 3.95 3.34 2.64 2.43 2.80 0.64", "O 134 (Ga2Zn2) 3.98 2.80 2.23 2.28 2.25 0.43"]}, "run_times": ["r²SCAN ground state, with core levels and field gradients, in VASP, 2 runs (168 to 169 atoms): 828 to 1,881 s each on 16 vCPUs (AMD EPYC, Intel Xeon).", "LAK ground state, with core levels and field gradients, in VASP (169 atoms): 729 s on 16 vCPUs (Intel Xeon).", "HSE06 ground state, with core levels and field gradients, in VASP (169 atoms): 2,849 s on 16 vCPUs (AMD EPYC)."]}